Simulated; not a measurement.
{"formula": "Sr2Cu4ZnGa3", "space_group": "P-4m2", "property": "Bader charges", "method": {"name": "r²SCAN, with Bader's analysis of the density", "program": "our DFT code", "known_error": "In our tests on over 100 crystals, our DFT code's and VASP's mean charges of an element differed by 0.01 e in the median, and by about 0.3 e at most, in perchlorates, where our DFT code's match a calculation with all the electrons."}, "notes": ["Sites are numbered by element in the order of the structure's list, and are given only where an element's atoms differ by 0.05 e or more.", "A Bader charge is not an oxidation state: in a salt it's usually smaller, and in an alloy it also counts how the atoms share the space.", "Our own script averages the atoms' charges, and gives any maximum of the density on a bond between two like atoms of a non-metal or metalloid to those atoms.", "Electrons between the atoms, as in an electride, count as an atom's unless the density has a maximum there."], "structure": {"cell": {"a": 4.359, "c": 9.869}, "sites": [["Sr", "2g", 0, 0.5, 0.2476], ["Cu", "1a", 0, 0, 0], ["Cu", "1b", 0.5, 0.5, 0], ["Cu", "2g", 0, 0.5, 0.6254], ["Zn", "1c", 0.5, 0.5, 0.5], ["Ga", "1d", 0, 0, 0.5], ["Ga", "2g", 0, 0.5, 0.8815]], "relaxed_in": "r²SCAN", "starting_structure": "a calculated one from the Alexandria database"}, "values": {"mean_charges_e": {"Sr": 1.38, "Cu": -0.49, "Zn": -0.07, "Ga": -0.24}, "charges_of_unlike_sites_e": {"Cu1": -0.41, "Cu2": -0.42, "Cu3": -0.57}, "mean_basin_volumes_Å3": {"Sr": 18.4, "Cu": 18.3, "Zn": 17.7, "Ga": 20.0}}, "ground_state": {"method": "r²SCAN", "program": "our DFT code", "energy_above_hull_meV_per_atom": 53, "magnetic_order": "none"}, "run_times": {"this_property": ["Our DFT code, r²SCAN single point with Bader charges (10 atoms, 486 k-points): 61 s on 4 vCPUs (AMD EPYC)."]}}